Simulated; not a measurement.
{"formula": "YbFe4Sb12", "space_group": "Im-3", "property": "Bader charges", "method": {"name": "r²SCAN, with Bader's analysis of the density", "program": "our DFT code", "known_error": "In our tests on over 100 crystals, our DFT code's and VASP's mean charges of an element differed by 0.01 e in the median, and by about 0.3 e at most, in perchlorates, where our DFT code's match a calculation with all the electrons."}, "notes": ["A Bader charge is not an oxidation state: in a salt it's usually smaller, and in an alloy it also counts how the atoms share the space.", "Our own script averages the atoms' charges, and gives any maximum of the density on a bond between two like atoms of a non-metal or metalloid to those atoms.", "Electrons between the atoms, as in an electride, count as an atom's unless the density has a maximum there.", "The values leave out spin–orbit coupling.", "The remaining notes are on the crystal's structure and ground state.", "r²SCAN binds trivalent Yb too weakly, by about 0.6 eV for each Yb atom beyond its usual error, and divalent YbCl₂ by 0.4, in our tests against measurement. It also puts Yb's filled 4f levels too high, which narrows the gap of a compound of divalent Yb or closes it. r²SCAN puts the magnetic metals Cr, Fe and Co too low in energy beside many of their compounds, so one that has been made can seem unstable, most of all where that element is among its competing phases.", "r²SCAN can give a metal moments that are too large, or that the real one lacks, and can choose the wrong order."], "structure": {"cell": {"a": 9.186}, "sites": [["Yb", "2a", 0, 0, 0], ["Fe", "8c", 0.25, 0.25, 0.25], ["Sb", "24g", 0, 0.1596, 0.3354]], "relaxed_in": "r²SCAN", "starting_structure": "a calculated one from the Open Quantum Materials Database"}, "values": {"mean_charges_e": {"Yb": 1.41, "Fe": 0.0, "Sb": -0.12}, "mean_basin_volumes_Å3": {"Yb": 18.0, "Fe": 13.4, "Sb": 26.3}}, "ground_state": {"method": "r²SCAN", "program": "our DFT code", "energy_above_hull_meV_per_atom": 53, "magnetic_order": "antiferromagnetic"}, "notes_on_the_results": {"notes": ["The remaining notes are on the crystal's structure and ground state.", "Spin–orbit coupling takes the ground state's density of states at the Fermi level from 0.33 to 0.48 per eV per atom."]}, "run_times": {"this_property": ["Our DFT code, r²SCAN single point with Bader charges (34 atoms, 128 k-points, spin-polarised): 2.2 min on 16 vCPUs (AMD EPYC)."]}}